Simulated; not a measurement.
{"formula": "C4H3KN2O4", "space_group": "C2/c", "property": "relaxed structure and formation energy", "method": {"name": "r²SCAN+rVV10", "program": "dft", "known_error": "On molecular and organic crystals with hydrogen in our tests, none with a Hubbard U, it put 14 formation energies 0.1 eV per atom below their measured enthalpies, and made volumes 5% too small, on average."}, "notes": ["The hull is built from a list of measured and predicted phases of these elements, in the same method. Most of those were relaxed by a learned potential and then loosely by DFT, which in a few left the potential's cell as it was.", "The formation energy leaves out zero-point energy, which matters with so much hydrogen.", "An organic compound can lie far above the hull and still keep, since its bonds change only over high barriers.", "The groups are judged by their atoms' distances, and leave out bonds to metals.", "A label such as C1 counts that element's sites, in the structure's order.", "The formation energy is relative to bcc K, graphite, O₂ molecules, N₂ molecules and H₂ molecules.", "Our list of phases has no other structure of this formula, so none was compared.", "The gap in r²SCAN+rVV10 is typically 20 to 30% too narrow, by our tests."], "values": {"formation_energy_eV_per_atom": -0.516, "energy_above_hull_meV_per_atom": 446, "cohesive_energy_eV_per_atom": 4.78, "band_gap_eV": 3.22, "gap_is_direct": false, "least_direct_gap_eV": 3.25, "density_g_per_cm3": 1.95, "volume_Å3_per_atom": 11.09, "magnetic_order": "none", "covalent_groups_of_non_metals_per_formula_unit": {"C4H3N2O4": 1}, "dimensions_of_bonding": 3, "is_polar": false, "nearest_neighbours_Å": {"C–H": 1.09, "C–O": 1.22, "O–N": 1.26, "N–N": 1.3, "C–N": 1.39, "K–O": 2.67}, "neighbours": {"K": "7 O (6 at 2.67 to 2.83 and 1 at 3.28 Å) and 1 N at 3.08 Å [1 more N at 3.35 Å]", "C1": "1 N at 1.39 Å and 2 C at 1.42 and 1.44 Å", "C2": "1 O at 1.24 Å and 2 C at 1.44 and 1.50 Å", "C3": "3 H at 1.09 Å and 1 C at 1.50 Å", "C4": "2 O at 1.22 and 1.39 Å and 1 C at 1.42 Å", "O1 and O4": "1 C at 1.22 to 1.24 Å and 2 K at 2.74 to 2.83 Å", "O2": "1 N at 1.26 Å and 2 K at 2.67 and 2.81 Å", "O3": "1 N at 1.39 Å, 1 C at 1.39 Å (N–O–C 110°) and 1 K at 3.28 Å", "N1": "1 O at 1.26 Å, 1 N at 1.30 Å and 1 C at 1.39 Å", "N2": "1 N at 1.30 Å, 1 O at 1.39 Å (N–N–O 106°) and 1 K at 3.08 Å", "H1, H2 and H3": "1 C at 1.09 Å"}, "shortest_distances_of_other_pairs_Å": {"K–C": 3.59, "K–K": 3.81}, "lowest_mixture_of_other_formulas": [{"formula": "KHCO3", "space_group": "P-1", "share_of_atoms": 0.429, "formation_energy_eV_per_atom": -1.664, "structure_is_from": "the Materials Project"}, {"formula": "C", "share_of_atoms": 0.188}, {"formula": "NH4HCO3", "space_group": "Pccn", "share_of_atoms": 0.179, "formation_energy_eV_per_atom": -0.965, "structure_is_from": "the Materials Project"}, {"formula": "N2", "space_group": "P4_2/mnm", "share_of_atoms": 0.107, "formation_energy_eV_per_atom": -0.047, "structure_is_from": "the Materials Project"}, {"formula": "NH4CH2O2N", "space_group": "Ibam", "share_of_atoms": 0.098, "formation_energy_eV_per_atom": -0.731, "structure_is_from": "the Materials Project"}], "energy_above_that_mixture_meV_per_atom": 446}, "measured": ["Measured at 125 K: a = 8.572 Å, b = 13.331 Å, c = 11.490 Å and β = 99.52° (Journal of Organic Chemistry, 2012; COD 4027427). The relaxed volume is 4.1% smaller. In the measured cell, the relaxed fractional coordinates put every atom but H within 0.13 Å of its measured place, and every H within 0.31 Å. A measured place of H is often rough, above all where it was found with X-rays, which hardly see H and put it too near the atom that it is bonded to.", "Measured: volume 11.56 Å³/atom (125 K, diffraction)."], "structure": {"cell": {"a": 8.48, "b": 13.359, "c": 11.119, "beta": 99.58}, "sites": [["K", "8f", 0.1378, 0.0931, 0.4389], ["C", "8f", 0.1326, 0.2795, 0.8717], ["C", "8f", 0.1698, 0.1747, 0.8637], ["C", "8f", 0.1891, 0.3494, 0.1964], ["C", "8f", 0.2175, 0.3648, 0.8424], ["O", "8f", 0.0912, 0.1084, 0.904], ["O", "8f", 0.1101, 0.2686, 0.5484], ["O", "8f", 0.1299, 0.4469, 0.872], ["O", "8f", 0.1593, 0.1211, 0.1985], ["N", "8f", 0.0008, 0.3174, 0.9154], ["N", "8f", -0.0062, 0.4146, 0.9156], ["H", "8f", 0.0843, 0.3057, 0.1567], ["H", "8f", 0.163, 0.4291, 0.1887], ["H", "8f", 0.2162, 0.3275, 0.2924]], "relaxed_in": "r²SCAN+rVV10", "before_relaxation": {"source": "a measured one from the Crystallography Open Database", "space_group": "C2/c", "cell": {"a": 8.572, "b": 13.331, "c": 11.49, "beta": 99.52}, "sites": [["K", "8f", 0.1326, 0.099, 0.4335], ["C", "8f", 0.1326, 0.2766, 0.8729], ["C", "8f", 0.1671, 0.1712, 0.8641], ["C", "8f", 0.1989, 0.3564, 0.1991], ["C", "8f", 0.2166, 0.3603, 0.8427], ["O", "8f", 0.0904, 0.1066, 0.9063], ["O", "8f", 0.1077, 0.2724, 0.5453], ["O", "8f", 0.1374, 0.4444, 0.8694], ["O", "8f", 0.1611, 0.1305, 0.2001], ["N", "8f", 0.0034, 0.3166, 0.9167], ["N", "8f", 0.0039, 0.4155, 0.9145], ["H", "8f", 0.102, 0.32, 0.1612], ["H", "8f", 0.176, 0.4242, 0.1895], ["H", "8f", 0.236, 0.3349, 0.274]]}}, "notes_on_the_results": {"notes": ["DFT reaches this structure both by itself and after a learned potential has taken the relaxation's first steps. No distortion of lower symmetry was looked for, except any that an order of spins or orbitals brings, so the crystal may be unstable against one.", "The relaxed crystal is itself among the listed phases, and the Materials Project or the COD lists a sample in its space group.", "No moments survive from a start with parallel spins.", "The band gap is indirect, from Γ to the zone-boundary point k = (0, 1, 0). The least direct gap lies at Γ. Here k is in the reciprocal axes of the conventional cell."]}, "run_times": {"relaxation_and_ground_state": ["The learned potential PET-MAD, first guess at the structure, which DFT may not use (56 atoms): 24 s on 4 vCPUs (AMD EPYC).", "r²SCAN+rVV10 single point, 3 runs (56 atoms): from 16 s (75 k-points) to 47 s (18 k-points, spin-polarised) on 16 vCPUs (AMD EPYC), summing to 94 s.", "r²SCAN+rVV10 relaxation, 2 runs (56 atoms): 3.4 min (12 k-points, 10 steps) and 3.6 min (18 k-points, 17 steps) on 16 vCPUs (AMD EPYC).", "r²SCAN+rVV10 single point with band energies, 2 runs (56 atoms, 18 k-points): 27 s (bands at 52 k-points) and 28 s (bands at 20 k-points) on 16 vCPUs (AMD EPYC).", "Together these used 2.6 vCPU-hours."]}}